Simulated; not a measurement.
{"formula": "La3CuSiS7", "space_group": "P6_3", "property": "electronic permittivity and Born charges", "method": {"name": "HSE06 perturbation theory, with the ions held, on the structure from r²SCAN", "program": "dft", "known_error": "In our tests of HSE06 on 19 crystals without moments, the electronic permittivity was typically 2% from the measured one, and at worst 35% too low."}, "notes": ["Those differ slightly, which adds to the error of any difference between the runs, and can by itself fail a check.", "The indices and the reflectance, at normal incidence, hold well below the gap and above the vibrations, and the polarisability is by Clausius and Mossotti's relation. A single permittivity is a mean over directions, and the single index and the reflectance follow from the mean electronic permittivity. The principal indices are listed lowest first, and the birefringence is their spread.", "Tensors have x along a and y in the plane of a and b, and a Born tensor is that of the atom at its site's listed position, with a row for each direction of the field. An element's sites are numbered in the structure's order.", "The structure's stability wasn't tested in HSE06.", "The remaining notes are on the crystal's structure and ground state.", "r²SCAN puts Cu's and Ag's filled d levels too high, so such a compound's gap is typically 0.6 to 1.1 eV too narrow, and can close."], "caution": "Some of these results are doubtful; see the notes after them.", "structure": {"cell": {"a": 10.358, "c": 5.851}, "sites": [["La", "6c", 0.1233, 0.3568, 0], ["Cu", "2a", 0, 0, 0.0223], ["Si", "2b", "1/3", "2/3", 0.4138], ["S", "2b", "1/3", "2/3", 0.7732], ["S", "6c", 0.0843, 0.2466, 0.5135], ["S", "6c", 0.1161, 0.5899, 0.2752]], "relaxed_in": "r²SCAN", "starting_structure": "a calculated one from the Materials Project"}, "values": {"electronic_permittivity": 6.1, "refractive_index": 2.47, "principal_refractive_indices": [2.438, 2.486, 2.486], "birefringence": 0.048, "reflectance_below_the_gap": 0.179, "electronic_polarisability_Å3_per_formula_unit": 40.9, "electronic_permittivity_tensor": [[6.18, 0, 0], [0, 6.18, 0], [0, 0, 5.94]], "born_charges_e": [{"site": "La", "mean": 4.14, "tensor": [[3.49, -0.23, 0.35], [-0.15, 5.08, 0.54], [0.24, 0.14, 3.86]]}, {"site": "Cu", "mean": 0.32, "tensor": [[0.24, 0, 0], [0, 0.24, 0], [0, 0, 0.47]]}, {"site": "Si", "mean": 2.89, "tensor": [[2.68, 0.23, 0], [-0.23, 2.68, 0], [0, 0, 3.32]]}, {"site": "S1", "mean": -2.14, "tensor": [[-1.84, -0.03, 0], [0.03, -1.84, 0], [0, 0, -2.72]]}, {"site": "S2", "mean": -2.33, "tensor": [[-2.84, -0.21, 0.05], [-0.3, -1.61, -0.07], [-0.03, -0.09, -2.53]]}, {"site": "S3", "mean": -2.17, "tensor": [[-2.64, 0.15, -0.02], [0.29, -2.2, -0.28], [0.09, -0.19, -1.68]]}]}, "ground_state": {"method": "r²SCAN", "program": "dft", "energy_above_hull_meV_per_atom": 0, "magnetic_order": "none"}, "notes_on_the_results": {"notes": ["The field's k-mesh was a little too coarse. So HSE06's response is corrected by two thirds of the change that r²SCAN shows from that mesh to a converged one, since HSE06's electronic permittivity changed by about that share in our tests. Uncorrected, the mean electronic permittivity is 6.03."]}, "run_times": {"this_property": ["HSE06 single point (24 atoms, 12 k-points): 34 s on 16 vCPUs (AMD EPYC).", "HSE06 DFPT permittivity and Born charges with their ground state (24 atoms, 12 k-points): 13 min on 32 vCPUs (AMD EPYC).", "r²SCAN DFPT permittivity and Born charges with their ground state (24 atoms, 12 k-points): 91 s on 16 vCPUs (AMD EPYC).", "r²SCAN DFPT permittivity and Born charges with their ground state (24 atoms, 45 k-points, further k-points of its own for the field's response): 49 s on 16 vCPUs (AMD EPYC).", "Together these used 7.8 vCPU-hours."]}}